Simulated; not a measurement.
{"series": "A surface atom desorbs with its end groups (the surface: bare anatase TiO₂(101); the earlier steps: 4 × HX on one Ti; what leaves with it: X₄; the atom: Ti)", "what_changes": "the halogen X", "about": "These values are gathered from the members' own records, and the series may have further members that aren't given here. A pair of members is compared in the methods that have both. The methods disagree on it if two put it in opposite orders, each by more than any stated margin, and it's otherwise too close to tell if one is within that margin. Signs are counted likewise. A percentage is null where the mean size is within the margin. Agreement between methods doesn't show that they're right.", "quantities": [{"quantity": "the largest rise on the whole way from the reactants to the products, any desorption included, in eV"}, {"quantity": "the reaction energy, in eV", "methods_and_checks": ["Plane-wave PAW DFT on slabs in the DFT code, with no zero-point terms. A learned potential proposed the structures, r²SCAN+rVV10 converged them, and any other method is a single point on those. This sort of step hasn't been checked against measurements. Where 17 saddles from the same search were set against experiments, mostly for small molecules on silicon and metals, r²SCAN+rVV10's energy from the gas was off by 0.38 eV on average (70% of their mean size), and too low in 16. RPBE has no dispersion term, so can put a state that dispersion binds, as it does a large adsorbed molecule, far too high. The methods' agreement is therefore also counted without it."], "agreement": {"margin": 0.03, "all methods but RPBE": {"on_each_pair's_order": {"agree": 0, "disagree": 1}}, "all methods": {"on_each_pair's_order": {"agree": 0, "disagree": 1}}, "HSE06-D3(BJ) against r²SCAN+rVV10": {"on_each_pair's_order": {"agree": 0, "disagree": 1}, "mean_difference": 0.105, "mean_absolute_difference_as_percent_of_the_mean_size": 10.1}, "rev-vdW-DF2 against r²SCAN+rVV10": {"on_each_pair's_order": {"agree": 1, "disagree": 0}, "mean_difference": -0.42, "mean_absolute_difference_as_percent_of_the_mean_size": 24.3}, "ωB97M-V against r²SCAN+rVV10": {"on_each_pair's_order": {"agree": 1, "disagree": 0}, "mean_difference": 0.02, "mean_absolute_difference_as_percent_of_the_mean_size": 2.3}, "RPBE against r²SCAN+rVV10": {"on_each_pair's_order": {"agree": 1, "disagree": 0}, "mean_difference": -1.61, "mean_absolute_difference_as_percent_of_the_mean_size": 93.1}}}]}